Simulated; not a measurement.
{"formula": "Ho2Pd2In", "space_group": "P4/mbm", "property": "surface energy and work function", "of": {"face": "(1 1 0)", "terminations": ["Ho, with 2 In at 0.83 Å beneath it as cut", "Pd, with Ho2Pd2 at 1.39 Å beneath it as cut"]}, "method": {"name": "r²SCAN on a slab", "program": "our DFT code", "known_error": "In our r²SCAN tests, work functions were 0.2 eV too low on average and up to 0.7 (37 faces of 16 crystals), and five elements' mean surface energies within 21% of measurement; compounds' are untested."}, "notes": ["The surface stress is rough: in our test on one face of a metal, it went from 0.8 to 1.9 N/m with the mesh and the thickness.", "The cut breaks 15.2 Ho–Pd (2.82 to 2.97 Å), 10.1 Ho–In (3.37 Å) and 10.1 Pd–In (3.02 Å) bonds per nm², for the two new faces together.", "The slab's two sides differ, so its energy and stress are their means, and any pair of numbers is in the order of the terminations.", "The slab is bare and stoichiometric. A learned potential (PET-OMat) chose its cut and starting positions, from which r²SCAN relaxed it, with its middle held. A reconstruction may have been missed, and no other thickness was tried.", "The remaining notes are on the crystal's structure and ground state.", "Ho is calculated as trivalent, with its 4f electrons held in the core, so their moment and levels are left out. Its PAW file is pslibrary's, regenerated with an added f projector that was set by agreement with VASP."], "caution": "The crystal's structure or ground state is in some doubt; see the notes after the results.", "values": {"mean_surface_energy_J_per_m2": 1.35, "work_function_eV": [3.5, 4.02], "mean_tensile_surface_stress_averaged_over_directions_N_per_m": 1.1, "outer_atoms_move_out_from_slab_middle_A": [{"Ho": -0.19}, {"Pd": -0.07}]}, "structure": {"cell": {"a": 7.675, "c": 3.642}, "sites": [["Ho", "4g", 0.1736, 0.6736, 0], ["Pd", "4h", 0.372, 0.872, 0.5], ["In", "2b", 0, 0, 0.5]], "relaxed_in": "r²SCAN", "starting_structure": "a calculated one from the Materials Project", "slab": {"atoms": 30, "thickness_A": 16.3, "surface_cell": {"a": 3.64, "b": 10.85, "gamma": 90.0}}}, "ground_state": {"method": "r²SCAN", "program": "our DFT code", "energy_above_hull_meV_per_atom": 0, "magnetic_order_without_4f_moments": "none"}, "notes_on_the_results": {"notes": ["Another cut of this face gives 1.37 J/m², as the mean of its two sides.", "Another cut of this face gives 1.4 J/m².", "The remaining notes are on the crystal's structure and ground state.", "Learned potentials relaxed some other structures of this formula and put them higher, and DFT didn't calculate them, so one may still be lower."]}, "run_times": {"this_property": ["The learned potential PET-OMat, first guess at the structure, which DFT may not use (10 atoms): 7 s on 4 vCPUs (Intel Xeon).", "The learned potential PET-OMat, screening and relaxations of candidate slabs, 3 runs (at most 112 atoms): from 27 s (1 face) to 4.1 min (10 faces) on 16 vCPUs (AMD EPYC), summing to 5.2 min.", "Our DFT code, r²SCAN relaxation in a fixed cell, 5 runs (cell with vacuum): from 59 s (20 atoms, 50 k-points, 4 steps) to 6.1 min (60 atoms, 20 k-points, 5 steps) on 16 vCPUs, summing to 12 min.", "Our DFT code, r²SCAN relaxation in a fixed cell (40 atoms, 30 k-points, cell with vacuum, 4 steps): 6 s on one H100 GPU.", "Our DFT code, r²SCAN single point, 2 runs: 75 s (10 atoms, 1,200 k-points) and 4.1 min (40 atoms, 48 k-points, cell with vacuum) on 4 vCPUs (AMD EPYC).", "Our DFT code, r²SCAN single point, 7 runs: from 27 s (10 atoms, 1,080 k-points) to 7.4 min (60 atoms, 45 k-points, cell with vacuum) on 16 vCPUs (Intel Xeon), summing to 15 min.", "Our DFT code, r²SCAN single point, 2 runs: 4 s (20 atoms, 540 k-points) and 6 s (40 atoms, 60 k-points, cell with vacuum) on one H100 GPU.", "Together these used 8.9 vCPU-hours and 15 s of an H100.", "These runs were for 6 cuts of its faces together."]}}